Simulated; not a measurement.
{"material": "amorphous SiO₂/largely crystalline HfO₂ with an oxide layer of 75% Mo and 25% Te", "family": "dipole layers between amorphous silica and largely crystalline hafnia", "design": {"dopant": "Te", "codopant": "Mo", "share": 75}, "added_cations_1e14_per_cm2": {"Mo": 5.44, "Te": 1.81}, "method": "Learned potentials made this structure. NEP89 quenched the two films, and PET-MAD relaxed them, and then, with every mass set to 25 u, melted the middle of the stack at 5000 K, held it at 3200 K for 4.5 ps, cooled it to 1400 K in 9 ps and then to 100 K, and relaxed it. r²SCAN at 500 eV (PAW, Γ point, dipole correction) then relaxed it for up to 12 steps, towards 0.12 eV/Å. Atoms tagged 0 stayed where the potentials put them, and those tagged 2 moved as one body. The undoped stacks' and crystalline oxides' values were calculated beforehand in the DFT code, with the same PAW files. A threshold shift is the vacuum step of a blank, which is the same stack with a layer of HfO₂, less this stack's.", "check_against_measurements": "This method missed its check: for six elements, differences between mean shifts were 0.32 V off, where 0.25 was allowed and predicting no change gives 0.44. That supports a large change's direction, and not its size. The other quantities are unchecked. No measured shift was compared for Mo. No measured shift was compared for Te.", "limits": "There is no silicon channel, gate metal or fixed charge, and the layer was put at the interface by hand. The potentials have no explicit long-range electrostatics. PET-MAD's energies favour large dipoles more than r²SCAN's do, so it probably exaggerates differences between layers. The slab's free faces can set its gap. The melt's height is fixed by an assumed volume for each oxide, which the added thickness mostly repeats.", "note": "This is one small glass. Its step scatters from glass to glass by 0.6 to 1.2 V, depending on the layer, so only the mean of many is a prediction. A state's shares are as the DFT code divides it among the atoms, and another division would give other shares.", "zero_of_the_shifts": "The blank only adds HfO₂ to HfO₂, which should shift nothing, yet its vacuum step lies 0.26 ± 0.05 V from that of the stack with no layer, for an unknown cause. So the zero of these shifts is unsure by about that much, and those from the blank were mostly more negative than the measured ones.", "threshold_shift_of_all_cells_V": {"mean": -0.479, "standard_error": 0.072, "cells": 123, "mean_from_the_stack_with_no_layer": -0.195}, "r2SCAN": {"vacuum_step_hafnia_less_silica_eV": -1.782, "slab_gap_eV": 2.576, "highest_filled_state_shares": {"Si": 0.01, "O": 0.82, "Hf": 0.01, "Te": 0.14, "Mo": 0.02}, "lowest_empty_state_shares": {"Si": 0.0, "O": 0.38, "Hf": 0.01, "Te": 0.0, "Mo": 0.61}, "threshold_shift_V": -0.059, "largest_force_left_eV_per_angstrom": 0.199, "dopants": {"Mo": {"effective_coordination_number": 4.07, "oxygen_bond_angstrom": 1.796, "share_of_its_oxygens_on_Si": 0.13, "share_of_its_oxygens_on_Hf": 0.26}, "Te": {"effective_coordination_number": 3.48, "oxygen_bond_angstrom": 1.928, "share_of_its_oxygens_on_Si": 0.43, "share_of_its_oxygens_on_Hf": 0.29}}, "Si_O_Si_bridges": 45, "oxygens_on_one_Si": 6, "O_O_bonds": 0}, "structure_from_the_learned_potentials": {"cell_angstrom": [10.5, 10.5, 31.0], "elements": "Si O O O O Si Si O O O Si O Si O O Si Si O Si Si O O O O O O O Si O O Si O O O O O O O Si O Si Si O O Si O Si O O O O Si O O O O Si O O O Si O O Si O O Si O O Si Si Si O O O O Hf O O Hf Hf O O O O O Hf O O O O O Hf O O O Hf O O O O O O Hf O O Hf Hf Hf O O O O O Hf O O Hf Hf Hf O O Hf O O Hf O O O O Hf Hf O O Hf O Hf O Hf Hf O Hf Hf O Te O O O Mo O O Mo O Mo O Te O Mo O O O O O O O Mo Mo O O O O O O O", "tags": "111110100100100011010101010011010011110010011010100100100001111001011011112111211211121112121122212211112122121221111112222221212122112222122222111111111111111111111111111111", "positions_angstrom": [[9.81, 2.737, 12.466], [8.726, 9.501, 12.505], [3.058, 8.782, 11.186], [10.182, 1.599, 13.585], [3.057, 4.136, 12.551], [1.683, 9.349, 6.101], [9.109, 6.903, 9.799], [3.358, 4.165, 8.697], [4.925, 0.256, 5.858], [8.16, 8.058, 10.476], [9.61, 0.079, 6.285], [5.833, 0.377, 8.325], [4.961, 2.537, 10.987], [0.012, 7.313, 8.977], [5.95, 8.423, 5.529], [5.747, 9.278, 8.595], [7.88, 1.692, 10.084], [8.752, 5.27, 16.075], [7.364, 8.308, 6.373], [5.86, 0.581, 13.023], [2.105, 6.207, 7.944], [0.852, 5.55, 12.809], [8.967, 1.576, 6.107], [0.756, 3.108, 11.809], [4.511, 8.769, 7.65], [5.403, 8.647, 10.042], [7.072, 8.589, 7.956], [4.584, 9.181, 6.056], [8.866, 2.223, 11.256], [4.823, 1.586, 12.303], [1.116, 0.447, 8.406], [5.159, 4.139, 11.271], [8.209, 4.13, 6.797], [3.106, 8.949, 5.378], [9.374, 7.052, 13.372], [1.884, 8.192, 19.925], [7.946, 0.07, 10.14], [6.325, 9.853, 12.064], [8.014, 2.541, 7.029], [8.266, 6.064, 8.698], [9.924, 8.548, 12.98], [0.682, 6.831, 7.572], [0.907, 7.991, 6.494], [0.513, 8.476, 11.751], [7.721, 9.435, 11.263], [1.533, 2.036, 8.391], [0.749, 0.383, 13.917], [8.243, 2.182, 8.601], [1.663, 5.094, 10.42], [2.145, 10.183, 7.413], [6.48, 2.259, 6.621], [1.648, 9.589, 11.325], [10.131, 0.107, 7.843], [10.202, 5.732, 6.916], [9.179, 4.179, 13.034], [7.892, 6.78, 6.204], [8.597, 5.654, 7.148], [3.987, 2.076, 7.431], [8.492, 9.428, 5.966], [9.413, 5.877, 11.02], [1.618, 4.462, 11.905], [3.749, 6.581, 9.787], [6.374, 2.168, 10.322], [5.31, 1.259, 7.062], [0.48, 10.253, 5.407], [3.692, 2.087, 10.061], [3.064, 2.584, 8.629], [1.276, 10.345, 9.926], [4.841, 6.894, 12.048], [2.675, 5.5, 9.264], [4.237, 7.746, 10.77], [9.754, 5.664, 12.588], [3.838, 2.941, 15.77], [3.494, 4.031, 18.179], [1.986, 9.323, 23.809], [5.493, 4.951, 20.25], [7.41, 9.432, 20.067], [3.748, 0.111, 21.908], [8.985, 9.323, 23.807], [3.654, 9.308, 20.099], [2.013, 6.877, 21.504], [3.736, 8.997, 25.621], [5.496, 10.268, 20.004], [0.216, 0.458, 21.882], [8.965, 0.288, 19.932], [1.982, 1.35, 23.607], [0.331, 4.483, 20.077], [1.546, 0.625, 15.314], [4.627, 2.29, 19.542], [5.485, 4.071, 23.807], [2.062, 0.159, 20.054], [8.986, 4.075, 23.81], [5.432, 6.624, 21.463], [7.217, 0.178, 21.924], [3.735, 1.304, 25.561], [0.234, 6.556, 25.572], [3.737, 10.436, 24.091], [3.693, 5.44, 21.986], [7.236, 6.555, 25.567], [1.987, 4.075, 23.806], [0.279, 8.098, 21.85], [7.326, 5.468, 21.961], [3.806, 2.684, 21.856], [5.376, 1.414, 21.288], [0.238, 3.745, 25.62], [7.088, 7.909, 21.38], [5.485, 7.851, 25.197], [0.234, 10.438, 24.092], [7.467, 4.337, 20.179], [7.234, 3.745, 25.622], [3.344, 9.528, 17.912], [0.235, 8.999, 25.62], [8.983, 1.351, 23.61], [1.676, 2.998, 20.401], [3.637, 4.039, 20.307], [9.153, 8.305, 19.994], [0.27, 5.498, 21.922], [8.791, 1.498, 21.499], [9.021, 6.938, 21.501], [8.985, 7.851, 25.198], [8.987, 6.602, 23.613], [3.737, 6.555, 25.569], [5.485, 2.599, 25.197], [5.483, 1.35, 23.611], [0.235, 1.305, 25.564], [2.148, 1.452, 21.546], [7.234, 8.996, 25.622], [0.571, 9.91, 17.963], [5.483, 6.598, 23.613], [9.372, 3.17, 20.614], [8.986, 2.6, 25.196], [1.984, 7.852, 25.201], [0.281, 4.518, 18.017], [7.066, 8.691, 18.228], [0.236, 5.19, 24.098], [5.486, 9.321, 23.805], [3.736, 5.189, 24.096], [7.236, 1.304, 25.568], [0.292, 9.467, 20.272], [7.236, 5.187, 24.095], [1.984, 6.602, 23.616], [1.986, 2.6, 25.193], [7.237, 10.438, 24.094], [3.735, 3.746, 25.621], [5.919, 7.265, 17.816], [10.209, 7.294, 17.624], [7.716, 2.638, 15.842], [2.522, 1.411, 17.574], [1.949, 10.112, 16.954], [5.586, 1.425, 16.991], [5.888, 4.612, 16.171], [3.224, 7.195, 15.571], [4.987, 7.52, 19.493], [10.404, 5.827, 16.834], [7.108, 1.437, 13.676], [4.656, 5.154, 12.915], [7.448, 3.338, 18.36], [3.935, 2.503, 17.402], [9.066, 5.618, 19.978], [0.036, 9.425, 14.183], [2.106, 5.508, 20.012], [5.265, 0.161, 14.511], [3.819, 7.957, 21.633], [3.319, 6.115, 14.103], [7.011, 2.638, 21.243], [7.41, 4.173, 16.771], [6.646, 1.009, 15.538], [1.167, 6.016, 15.677], [1.955, 8.587, 15.907], [3.589, 6.405, 17.049], [7.664, 10.273, 15.995], [4.634, 8.123, 15.358], [1.677, 0.154, 12.57], [7.064, 5.798, 18.262]]}, "structure_after_r2SCAN": {"cell_angstrom": [10.5, 10.5, 31.0], "elements": "Si O O O O Si Si O O O Si O Si O O Si Si O Si Si O O O O O O O Si O O Si O O O O O O O Si O Si Si O O Si O Si O O O O Si O O O O Si O O O Si O O Si O O Si O O Si Si Si O O O O Hf O O Hf Hf O O O O O Hf O O O O O Hf O O O Hf O O O O O O Hf O O Hf Hf Hf O O O O O Hf O O Hf Hf Hf O O Hf O O Hf O O O O Hf Hf O O Hf O Hf O Hf Hf O Hf Hf O Te O O O Mo O O Mo O Mo O Te O Mo O O O O O O O Mo Mo O O O O O O O", "tags": "111110100100100011010101010011010011110010011010100100100001111001011011112111211211121112121122212211112122121221111112222221212122112222122222111111111111111111111111111111", "positions_angstrom": [[9.845, 2.802, 12.44], [8.799, 9.523, 12.548], [3.106, 8.774, 11.202], [10.186, 1.62, 13.518], [3.141, 4.216, 12.536], [1.683, 9.349, 6.101], [9.106, 6.923, 9.798], [3.358, 4.165, 8.697], [4.925, 0.256, 5.858], [8.18, 8.09, 10.497], [9.61, 0.079, 6.285], [5.833, 0.377, 8.325], [4.976, 2.498, 10.978], [0.012, 7.313, 8.977], [5.95, 8.423, 5.529], [5.747, 9.278, 8.595], [7.929, 1.712, 10.095], [9.185, 5.695, 15.827], [7.364, 8.308, 6.373], [6.012, 0.751, 13.046], [2.105, 6.207, 7.944], [0.928, 5.606, 12.808], [8.967, 1.576, 6.107], [0.829, 3.148, 11.856], [4.511, 8.769, 7.65], [5.432, 8.667, 10.053], [7.072, 8.589, 7.956], [4.584, 9.181, 6.056], [8.937, 2.35, 11.187], [4.821, 1.615, 12.344], [1.116, 0.447, 8.406], [5.178, 4.114, 11.161], [8.209, 4.13, 6.797], [3.106, 8.949, 5.378], [9.47, 7.107, 13.392], [2.33, 8.636, 19.662], [8.095, 0.102, 10.174], [6.428, 9.987, 12.088], [8.014, 2.541, 7.029], [8.266, 6.064, 8.698], [10.022, 8.599, 13.004], [0.682, 6.831, 7.572], [0.907, 7.991, 6.494], [0.575, 8.497, 11.756], [7.801, 9.486, 11.296], [1.533, 2.036, 8.391], [0.823, 0.475, 13.829], [8.243, 2.182, 8.601], [1.667, 5.108, 10.422], [2.145, 10.183, 7.413], [6.48, 2.259, 6.621], [1.703, 9.596, 11.297], [10.131, 0.107, 7.843], [10.202, 5.732, 6.916], [9.254, 4.244, 13.036], [7.892, 6.78, 6.204], [8.597, 5.654, 7.148], [3.987, 2.076, 7.431], [8.492, 9.428, 5.966], [9.44, 5.922, 11.032], [1.687, 4.501, 11.918], [3.753, 6.584, 9.781], [6.399, 2.076, 10.367], [5.31, 1.259, 7.062], [0.48, 10.253, 5.407], [3.707, 2.062, 10.047], [3.064, 2.584, 8.629], [1.305, 10.319, 9.899], [4.928, 6.871, 11.994], [2.675, 5.5, 9.264], [4.275, 7.74, 10.754], [9.829, 5.725, 12.588], [4.96, 3.25, 15.681], [3.913, 4.381, 17.895], [2.419, 9.784, 23.531], [5.906, 5.436, 19.937], [7.85, 9.884, 19.79], [4.175, 0.559, 21.652], [9.418, 9.784, 23.529], [4.1, 9.753, 19.823], [2.446, 7.321, 21.224], [4.17, 9.457, 25.344], [5.932, 10.724, 19.788], [0.652, 0.908, 21.604], [9.398, 0.735, 19.66], [2.415, 1.811, 23.329], [0.742, 4.912, 19.805], [1.721, 0.882, 15.12], [5.061, 2.699, 19.267], [5.918, 4.532, 23.529], [2.508, 0.62, 19.775], [9.419, 4.535, 23.533], [5.868, 7.09, 21.166], [7.667, 0.635, 21.661], [4.168, 1.764, 25.284], [0.668, 7.017, 25.294], [4.17, 10.896, 23.813], [4.122, 5.885, 21.699], [7.669, 7.015, 25.289], [2.42, 4.535, 23.528], [0.711, 8.532, 21.563], [7.742, 5.907, 21.669], [4.255, 3.131, 21.549], [5.824, 1.831, 21.071], [0.671, 4.206, 25.343], [7.525, 8.359, 21.116], [5.918, 8.311, 24.919], [0.668, 10.898, 23.814], [7.867, 4.738, 19.902], [7.667, 4.206, 25.345], [3.813, 9.925, 17.664], [0.668, 9.459, 25.342], [9.416, 1.812, 23.333], [2.094, 3.458, 20.168], [4.055, 4.506, 20.023], [9.58, 8.747, 19.729], [0.679, 5.934, 21.636], [9.242, 1.936, 21.218], [9.438, 7.368, 21.21], [9.418, 8.312, 24.92], [9.42, 7.063, 23.335], [4.17, 7.015, 25.291], [5.918, 3.06, 24.919], [5.916, 1.81, 23.333], [0.668, 1.765, 25.286], [2.583, 1.896, 21.271], [7.667, 9.457, 25.344], [1.047, 10.276, 17.742], [5.916, 7.058, 23.336], [9.766, 3.589, 20.266], [9.419, 3.06, 24.919], [2.418, 8.312, 24.923], [0.727, 4.881, 17.753], [7.522, 9.274, 17.924], [0.669, 5.65, 23.82], [5.92, 9.782, 23.527], [4.17, 5.649, 23.818], [7.669, 1.764, 25.29], [0.732, 9.9, 19.988], [7.669, 5.647, 23.818], [2.417, 7.063, 23.338], [2.419, 3.06, 24.915], [7.67, 10.898, 23.816], [4.168, 4.206, 25.343], [6.3, 7.943, 17.455], [10.644, 7.657, 17.488], [7.81, 3.259, 15.578], [3.071, 1.795, 17.111], [2.394, 10.458, 16.684], [6.152, 1.577, 17.061], [6.309, 5.56, 15.599], [3.6, 7.424, 15.356], [5.482, 8.062, 19.21], [10.808, 6.224, 16.632], [7.213, 1.776, 13.488], [4.813, 5.124, 12.825], [7.462, 4.012, 18.024], [4.525, 2.822, 17.296], [9.451, 6.042, 19.671], [0.176, 9.499, 14.18], [2.52, 5.953, 19.728], [5.644, 0.378, 14.613], [4.252, 8.396, 21.359], [3.621, 6.071, 14.142], [7.44, 3.072, 20.972], [7.628, 4.87, 16.411], [7.019, 1.468, 15.453], [1.548, 6.474, 15.466], [2.43, 8.941, 15.657], [4.043, 6.893, 16.927], [8.299, 10.948, 15.755], [4.98, 8.277, 14.864], [1.732, 0.213, 12.486], [7.433, 6.478, 17.807]]}, "run_times": ["melt and quench of 2 cells with the learned potential PET-MAD, 64 runs (174 atoms): 2,649 to 7,517 s each on 4 vCPUs (AMD EPYC, Intel Xeon).", "r²SCAN relaxation, 128 runs (174 atoms): 119 to 996 s each on 16 vCPUs (AMD EPYC, Intel Xeon).", "HSE06 single point, 4 runs (174 atoms): 611 to 1,104 s each on 16 vCPUs (AMD EPYC, Intel Xeon)."]}